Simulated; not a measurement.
{"formula": "MnCO3", "space_group": "R-3c", "property": "refractive index and optical absorption", "method": {"name": "r²SCAN+U by independent particles, moved to HSE06's gap, without excitons, local fields, phonons or spin–orbit coupling", "program": "dft", "known_error": "We have no test on magnets, and in our tests on 54 other crystals with direct gaps over 1.2 eV, it missed the refractive index measured below the gap by 3% on average."}, "notes": ["In a magnet one shift for all transitions is crude, and those within an ion's own shell, which colour many such crystals, are missing.", "The onsets share the error of HSE06's gap. We have no test on such salts of divalent manganese, and in our tests on ten ionic halides without moments, to which it gave 4 to 6 eV, HSE06 was 1.1 to 2.6 eV narrower than the measured band gap.", "Coordinates of k are in the reciprocal axes of the conventional cell.", "The remaining notes are on the crystal's structure and ground state.", "In our tests on oxides of divalent Mn or Ni, the gap in r²SCAN with a U was mostly too narrow, by up to 1.8 eV.", "r²SCAN+U can choose the wrong magnetic order, or give one to a crystal that really has none."], "values": {"refractive_index_at_long_wavelengths": 1.75, "electronic_permittivity": 3.06, "refractive_index_at_589_nm": 1.77, "refractive_index_at_589_nm_by_polarisation": {"across c": 1.84, "along c": 1.63}, "birefringence_at_long_wavelengths": 0.2, "birefringence_at_589_nm": 0.213, "abbe_number": 48, "onset_of_direct_absorption_at_1_per_μm_eV": 5.61, "onset_above_band_gap_eV": 0.19, "onset_of_direct_absorption_at_10_per_μm_eV": 5.87, "direct_absorption_at_589_nm_per_μm": 0, "efficiency_of_an_ideal_solar_cell_0.5_μm_thick_by_direct_absorption_percent": 0.0}, "measured": ["The measured refractive index is 1.816, for light polarised in the basal plane, extrapolated to pure MnCO₃, by fitting indices against composition, on natural crystals (assessed by Wayland, 1942).", "An index that is measured with visible or near-infrared light lies above its long-wavelength limit, and the more so the nearer the light is to the gap.", "Measured: refractive index 1.738 (calcite type, geometric mean of ordinary (twice) and extraordinary indices).", "Measured: refractive index 1.818 (rhodochrosite, single crystal, at 589 nm, in the basal plane, 298 K).", "Measured: refractive index 1.597 (at 589 nm, along c, extraordinary index in visible light).", "Measured: refractive index 1.816 (rhodochrosite, at 589 nm, in the basal plane).", "Measured: refractive index 1.6 (rhodochrosite, along c, natural mineral).", "Measured: refractive index 1.817 (rhodochrosite, at 589 nm, in the basal plane).", "Measured: refractive index 1.595 (rhodochrosite, at 589 nm, along c).", "Measured: size of the birefringence 0.22 (rhodochrosite, at 589 nm).", "Measured: size of the birefringence 0.219 (rhodochrosite, at 589 nm)."], "structure": {"cell": {"a": 4.788, "c": 15.629}, "sites": [["Mn", "6b", 0, 0, 0], ["C", "6a", 0, 0, 0.25], ["O", "18e", 0.2686, 0, 0.25]], "relaxed_in": "r²SCAN+U (U = 1.7 eV on Mn)", "starting_structure": "a measured one from the Crystallography Open Database"}, "ground_state": {"method": "r²SCAN+U", "program": "dft", "energy_above_hull_meV_per_atom": 0, "magnetic_order": "antiferromagnetic"}, "notes_on_the_results": {"notes": ["Every transition is moved up by 1.05 eV, which makes the least direct gap 5.60 eV, as in HSE06. The band gap in HSE06 is 5.43 eV, and without phonons nothing is absorbed between the two.", "The transition across r²SCAN+U's least direct gap, at the zone-boundary point k = (0, 0, 1.5), is weak: its Kane energy 2|p|²/m is 0.64 eV, as a mean over polarisations (0.96 across c and 0.00 along c). That is summed over the 2 transitions within about 0.03 eV of the lowest. The first transition at that point whose mean Kane energy is 1 eV or more lies 2.33 eV higher.", "Some polarisation reaches 1 per μm at 5.60 eV, and at 5.71 eV all of them do, a spread of 0.11 eV. By axis, it is first reached at 5.60 eV across c and 5.71 eV along c.", "Up to 13 eV, the mean ε₂, smoothed, has peaks of 2.1 at 6.0 eV, 2.9 at 8.0 eV and 3.7 at 9.1 eV."]}, "run_times": {"this_property": ["HSE06 single point with band energies (10 atoms, 4×4×4 k-mesh, bands at 2 k-points, spin-polarised): 38 s on 16 vCPUs (Intel Xeon).", "r²SCAN+U single point with independent-particle optics, 2 runs (10 atoms, 432 k-points, spin-polarised): 20 s (1 k-point for the optics, 28 empty bands) and 39 s (36 empty bands) on 16 vCPUs.", "Together these used 26 vCPU-minutes."]}}